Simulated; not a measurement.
{"formula": "InSiTe3", "space_group": "C2/m", "property": "lattice thermal conductivity", "of": {"temperature_K": 300}, "method": {"name": "the phonons' Boltzmann equation with three-phonon, four-phonon and isotope scattering, and wave-like tunnelling between branches, on forces from r²SCAN+rVV10", "program": "The DFT code, phono3py 4.13 and FourPhonon 1.3, with our own scripts for the force constants", "known_error": "In our test of r²SCAN+rVV10 near 300 K on 14 crystals of layers or chains, and none of molecules, it was typically a factor of 1.4 from the measured value, and mostly too high."}, "notes": ["The crystal is taken as perfectly ordered, and any mixing of its elements on one kind of site, as in a solid solution, would usually lower the conductivity, and greatly if their masses differ widely.", "The conductivity is a mean over directions, for the perfect lattice as it is at 0 K, whether or not that survives to this temperature.", "The force constants were fitted to the forces in 142 randomly displaced supercells, with Born charges found by perturbation theory with r²SCAN.", "Across weak bonds the value is the least sure: in three layered crystals, other random supercells moved it by 11 to 24%, and the ratio of the best direction to the worst by up to 37%.", "The strongest bonds set the cubic forces' share, which says little of a loosely held atom.", "The carriers' medians are weighted by the heat that each mode carries, and that of the free path needn't be the product of the other two. These medians follow whichever modes still carry the heat, so more scattering can raise them.", "The carriers' speed along a direction is only its part that way, and the figures that name no direction are of the mean.", "Branches are counted from the lowest at each wavevector.", "The phonons' mesh has 990 wavevectors, and a listed mode's share of the heat is that of all its equivalent wavevectors together. The modes nearest Γ also stand for the longer waves that the mesh misses, so their shares, and those of the lowest frequencies, depend on the mesh.", "Tunnelling between branches is in the conductivity, and is left out of the shares of the heat and of the medians.", "The grains' walls are taken to scatter every phonon. The values by axis within one grain have the bulk crystal's tunnelling.", "An element's sites are numbered in the order in which the structure lists them.", "Wavevectors q are in the reciprocal axes of the conventional cell.", "The values leave out spin–orbit coupling.", "The remaining notes are on the crystal's structure and ground state.", "Without spin–orbit coupling, a narrow gap in r²SCAN+rVV10 of a compound of Sb, Te, Hg or Tl can be too wide as well as too narrow.", "With spin–orbit coupling a gap in r²SCAN+rVV10 is usually too narrow, so it needn't be nearer the real one than the gap without."], "values": {"conductivity_W_per_m_K": 2.3, "conductivity_by_axis_W_per_m_K": {"a": 3.1, "b": 2.9, "c": 1.1}, "principal_conductivities_W_per_m_K": [0.91, 2.9, 3.1], "isotopically_pure_conductivity_W_per_m_K": 2.3, "conductivity_in_100_nm_grains_W_per_m_K": 1.4, "conductivity_by_axis_within_one_100_nm_grain_W_per_m_K": {"a": 1.9, "b": 1.8, "c": 0.57}, "frequency_below_which_heat_is_carried_in_100_nm_grains_cm-1": {"50%": 35, "90%": 71}, "percent_of_heat_by_the_lowest_three_branches_in_100_nm_grains": 64, "lattice_thermal_diffusivity_mm2_per_s": 1.9, "isochoric_heat_capacity_MJ_per_m3_K": 1.23, "heat_carriers": {"median_free_path_nm": 55, "median_speed_km_per_s": 2.0, "median_lifetime_ps": 23, "percent_of_heat_capacity_that_carries_half_the_heat": 0.76}, "heat_carriers_along_the_best_direction": {"median_speed_km_per_s": 1.8, "median_lifetime_ps": 19, "percent_of_heat_capacity_that_carries_half_the_heat": 0.51}, "heat_carriers_along_the_worst_direction": {"median_speed_km_per_s": 1.4, "median_lifetime_ps": 83, "percent_of_heat_capacity_that_carries_half_the_heat": 0.09}, "frequency_below_which_heat_is_carried_cm-1": {"50%": 26, "90%": 58}, "percent_of_heat_by_frequency_cm-1": {"0 to 10": 5, "10 to 20": 26, "20 to 30": 26, "30 to 40": 15, "40 to 50": 12, "50 to 60": 7, "60 to 70": 2, "70 to 80": 1, "over 80": 5}, "percent_of_heat_by_branch": {"1": 20, "2": 26, "3": 30, "4": 13, "5": 3, "6": 1, "7 to 30": 7}, "modes_that_carry_the_most_heat": [{"branch": 3, "at": "q = (0, 1/5, 1/9)", "equivalent_wavevectors": 4, "frequency_cm-1": 22, "speed_km_per_s": 3.5, "lifetime_ps": 56, "percent_of_heat": 2.7}, {"branch": 3, "at": "q = (1/11, 0, 0)", "equivalent_wavevectors": 2, "frequency_cm-1": 16, "speed_km_per_s": 3.7, "lifetime_ps": 95, "percent_of_heat": 2.4}, {"branch": 3, "at": "q = (0, 1/5, 0)", "equivalent_wavevectors": 2, "frequency_cm-1": 21, "speed_km_per_s": 3.7, "lifetime_ps": 70, "percent_of_heat": 2.4}, {"branch": 3, "at": "q = (1/11, 0, −1/9)", "equivalent_wavevectors": 2, "frequency_cm-1": 16, "speed_km_per_s": 3.5, "lifetime_ps": 73, "percent_of_heat": 2.0}, {"branch": 3, "at": "q = (1/11, 1/5, −1/9)", "equivalent_wavevectors": 4, "frequency_cm-1": 27, "speed_km_per_s": 3.5, "lifetime_ps": 40, "percent_of_heat": 1.9}, {"branch": 3, "at": "q = (1/11, 1/5, 0)", "equivalent_wavevectors": 4, "frequency_cm-1": 26, "speed_km_per_s": 3.6, "lifetime_ps": 38, "percent_of_heat": 1.9}, {"branch": 3, "at": "q = (0, 0, 1/9)", "equivalent_wavevectors": 2, "frequency_cm-1": 12, "speed_km_per_s": 2.2, "lifetime_ps": 170, "percent_of_heat": 1.8}, {"branch": 1, "at": "q = (1/11, 0, −1/9)", "equivalent_wavevectors": 2, "frequency_cm-1": 9, "speed_km_per_s": 1.9, "lifetime_ps": 210, "percent_of_heat": 1.6}], "heat_capacity_weighted_anharmonic_linewidth_percent_of_frequency": 2.2, "cubic_forces_at_classical_thermal_displacements_percent_of_harmonic": 18, "four_phonon_percent_of_heat_carrying_phonons_scattering": 6, "tunnelling_percent_of_conductivity": 4}, "measured": ["Measured on InSiTe3 (P-3): thermal conductivity 0.75 W/(m K) (polycrystal, 95% dense, 295 K, laser flash)."], "structure": {"cell": {"a": 7.067, "b": 12.245, "c": 7.675, "beta": 107.58}, "sites": [["In", "4g", 0, 0.1669, 0], ["Si", "4i", 0.4477, 0, 0.8418], ["Te", "4i", 0.2461, 0, 0.2591], ["Te", "8j", 0.2449, 0.1696, 0.7413]], "relaxed_in": "r²SCAN+rVV10", "starting_structure": "a calculated one from the Alexandria database"}, "ground_state": {"method": "r²SCAN+rVV10", "program": "dft", "energy_above_hull_meV_per_atom": 0, "magnetic_order": "none"}, "notes_on_the_results": {"notes": ["The direction of the lowest principal value lies along the normal to a and b.", "The conductivity would be 7% higher without four-phonon scattering, and 1% lower in the relaxation-time approximation.", "Our own correction for the longest sound waves, which phono3py's mesh samples poorly, gives 12% of the conductivity.", "Tunnelling isn't calculated again for the mean values without four-phonon scattering, with one isotope of each element and in grains, but is held at 0.10 W/(m K).", "By the fitted force constants, the lowest optical mode at Γ is 40 cm⁻¹, with 56% of its kinetic energy on Te (41% on Te2 and 14% on Te1) and 44% on In; and the lowest mode of the waves that double the cell, at q = (0, 0, 1/2), is 16 cm⁻¹, moving the atoms mostly along a, with 71% of its kinetic energy on Te (47% on Te2 and 24% on Te1) and 24% on In. Under 40 cm⁻¹ the fit can be off by tens of cm⁻¹, and can hide a weak instability.", "A separate calculation of its harmonic spectrum, by frozen waves, found no imaginary mode at its own wavevectors."]}, "run_times": {"this_property": ["Drawing of randomly displaced supercells: 1 s on 4 vCPUs (Intel Xeon).", "r²SCAN+rVV10 single point, 142 runs: from 8 s (30 atoms, 2×2×2 k-mesh) to 77 s (50 atoms, 16 k-points) on 16 vCPUs, summing to 40 min.", "r²SCAN+rVV10 single point, 4 runs (30 atoms, 6 k-points): 17 s each on 4 vCPUs (AMD EPYC), summing to 68 s.", "r²SCAN DFPT permittivity and Born charges with their ground state (10 atoms, 80 k-points, 7×7×7 k-mesh for the density and further k-points of its own for the field's response): 2.8 min on 16 vCPUs (AMD EPYC).", "phono3py and FourPhonon, phonon Boltzmann transport with three-phonon scattering and randomly sampled four-phonon processes, after a fit of force constants to given forces (10 atoms, 990 three-phonon q-points): 7.2 min on 16 vCPUs (AMD EPYC).", "Together these used 13 vCPU-hours."]}}